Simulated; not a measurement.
{"formula": "LiSmSn2", "space_group": "Cmcm", "property": "Bader charges", "method": {"name": "r²SCAN, with Bader's analysis of the density", "program": "our DFT code", "known_error": "In our tests on ten compounds of lanthanides with 4f in the core, our DFT code's charge on the lanthanide was 0.03 to 0.08 e higher than VASP's, and no other element's differed by more."}, "notes": ["Sites are numbered by element in the order of the structure's list, and are given only where an element's atoms differ by 0.05 e or more.", "A Bader charge is not an oxidation state: in a salt it's usually smaller, and in an alloy it also counts how the atoms share the space.", "Our own script averages the atoms' charges, and gives any maximum of the density on a bond between two like atoms of a non-metal or metalloid to those atoms.", "Electrons between the atoms, as in an electride, count as an atom's unless the density has a maximum there.", "The values leave out spin–orbit coupling.", "The remaining notes are on the crystal's structure and ground state.", "A real form can lie above another if it is made at high pressure or temperature. DFT can also misrank two forms, as r²SCAN puts rutile above anatase, and hcp Co above bcc.", "Sm is calculated as trivalent, with its 4f electrons held in the core, so their moment and levels are left out. Its PAW file is pslibrary's, regenerated with an added f projector that was set by agreement with VASP.", "The ground state's values with spin–orbit coupling are our DFT code's without it, plus the changes that VASP finds in r²SCAN, since our DFT code can't add it with our PAW files that hold 4f electrons in the core."], "caution": "The crystal's structure or ground state is in some doubt; see the notes after the results.", "values": {"mean_charges_e": {"Li": 0.82, "Sm": 1.45, "Sn": -1.14}, "charges_of_unlike_sites_e": {"Sn1": -1.11, "Sn2": -1.17}, "mean_basin_volumes_Å3": {"Li": 3.2, "Sm": 22.6, "Sn": 34.6}}, "structure": {"cell": {"a": 4.482, "b": 18.989, "c": 4.469}, "sites": [["Li", "4c", 0, 0.1752, 0.25], ["Sm", "4c", 0, 0.3916, 0.25], ["Sn", "4c", 0, 0.0444, 0.25], ["Sn", "4c", 0, 0.7502, 0.25]], "relaxed_in": "r²SCAN", "starting_structure": "a calculated one from the Materials Project"}, "ground_state": {"method": "r²SCAN", "program": "our DFT code", "energy_above_hull_meV_per_atom": 53, "magnetic_order_without_4f_moments": "none"}, "notes_on_the_results": {"notes": ["The remaining notes are on the crystal's structure and ground state.", "Another structure of this formula, one built by analogy with a form of LiSmGe₂, in space group Pnma, lies 26 meV per atom below the crystal."]}, "run_times": {"this_property": ["Our DFT code, r²SCAN single point with Bader charges (8 atoms, 512 k-points): 33 s on 4 vCPUs (AMD EPYC)."]}}